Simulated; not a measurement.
{"formula": "Li2Sr2AsP", "space_group": "P-6m2", "property": "relaxed structure and formation energy", "method": {"name": "r²SCAN", "program": "dft", "known_error": "On compounds other than oxides and halides in our tests, it missed measured formation enthalpies by 0.06 eV per atom and volumes by 1.6% on average. Its competing phases and elements may have used any of our builds. Put on one zero, their energies agreed within 0.13 meV per atom in nine of ten, but about one magnetic run in fifty ended in another state."}, "notes": ["A learned potential took the relaxation's first steps, and DFT finished it. No distortion of lower symmetry was looked for, except any that an order of spins or orbitals brings, so the crystal may be unstable against one.", "The hull is built from a list of measured and predicted phases of these elements, in the same method. Most of those were relaxed by a learned potential and then loosely by DFT, which in a few left the potential's cell as it was.", "A label such as Li1 counts that element's sites, in the structure's order.", "Our list of phases has no other structure of this formula, so none was compared.", "The gap in r²SCAN is typically 20 to 30% too narrow, by our tests."], "values": {"formation_energy_eV_per_atom": -1.18, "energy_above_hull_meV_per_atom": 3, "cohesive_energy_eV_per_atom": 3.35, "band_gap_eV": 1.68, "gap_is_direct": false, "least_direct_gap_eV": 1.8, "density_g_per_cm3": 3.55, "volume_Å3_per_atom": 22.98, "magnetic_order": "none", "dimensions_of_bonding": 3, "is_polar": false, "nearest_neighbours_Å": {"Li–As": 2.56, "Li–P": 2.56, "Sr–P": 3.25}, "neighbours": {"Li1": "3 P at 2.56 Å [LiP₃ trigonal plane]", "Li2": "3 As at 2.56 Å [LiAs₃ trigonal plane]", "Sr": "3 P at 3.25 Å, 6 Li (3 at 3.25 and 3 at 3.28 Å) and 3 As at 3.28 Å [SrP₃As₃ octahedron, angles 85 to 95°]", "As": "3 Li at 2.56 Å and 6 Sr at 3.28 Å", "P": "3 Li at 2.56 Å and 6 Sr at 3.25 Å"}, "shortest_distances_of_other_pairs_Å": {"Sr–Sr": 4.0}, "lowest_mixture_of_other_formulas": [{"formula": "LiSrP", "space_group": "P6_3/mmc", "share_of_atoms": 0.5, "formation_energy_eV_per_atom": -1.156, "structure_is_from": "the Materials Project"}, {"formula": "LiSrAs", "space_group": "P6_3/mmc", "share_of_atoms": 0.5, "formation_energy_eV_per_atom": -1.21, "structure_is_by_analogy": true}], "energy_above_that_mixture_meV_per_atom": 3}, "structure": {"cell": {"a": 4.43, "c": 8.113}, "sites": [["Li", "1a", 0, 0, 0], ["Li", "1d", "1/3", "2/3", 0.5], ["Sr", "2i", "2/3", "1/3", 0.2465], ["As", "1b", 0, 0, 0.5], ["P", "1c", "1/3", "2/3", 0]], "relaxed_in": "r²SCAN", "before_relaxation": {"source": "a calculated one from the Open Quantum Materials Database", "space_group": "P-6m2", "cell": {"a": 4.417, "c": 8.053}, "sites": [["Li", "1a", 0, 0, 0], ["Li", "1d", "1/3", "2/3", 0.5], ["Sr", "2i", "2/3", "1/3", 0.246], ["As", "1b", 0, 0, 0.5], ["P", "1c", "1/3", "2/3", 0]]}}, "notes_on_the_results": {"notes": ["Through its 3 P, Li1 shares edges with 6 Sr, and corners with 6 Li (Li–P–Li 120°) and 6 Sr. Through its 3 As, Li2 shares edges with 6 Sr, and corners with 6 Li (Li–As–Li 120°) and 6 Sr. Through its 3 As and 3 P, Sr shares faces with 2 Sr, edges with 6 Li and 6 Sr, and corners with 6 Li and 12 Sr (Sr–P/As–Sr 134°).", "The formation energy is relative to bcc Li, fcc Sr (ferromagnetic in r²SCAN, unlike the real metal; the moments lower that metal by about 8 meV per Sr atom), black As (not its usual form) and black P (measured enthalpies usually start from red P or else from white P, which lies higher).", "The LiSrAs in the mixture lies 3 meV per atom below a measured form, which is in space group Pnma (COD 4335613).", "No moments survive from a start with parallel spins.", "The band gap is indirect, from Γ to M. The least direct gap lies at Γ."]}, "run_times": {"relaxation_and_ground_state": ["The learned potential PET-MAD, first guess at the structure, which DFT may not use (6 atoms): 12 s on 4 vCPUs (AMD EPYC).", "r²SCAN single point, 2 runs (6 atoms): 6 s (75 k-points, spin-polarised) and 8 s (405 k-points) on 4 vCPUs.", "r²SCAN relaxation (6 atoms, 75 k-points, 4 steps): 12 s on 4 vCPUs (Intel Xeon).", "r²SCAN single point with band energies, 2 runs (6 atoms, 75 k-points): 8 s (bands at 61 k-points) and 9 s (bands at 8 k-points) on 4 vCPUs.", "Together these used 3.7 vCPU-minutes."]}}